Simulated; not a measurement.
{"formula": "BiTa7O19", "space_group": "P-6c2", "property": "core-level shift in X-ray photoemission", "of": {"line": "O 1s", "reference": "IrO₂, in space group 136"}, "method": {"name": "r²SCAN without spin–orbit coupling, with a core electron taken out of one atom in a supercell of 162 atoms, and the valence electrons relaxed (ΔSCF). Our own script subtracts the reference crystal's result", "program": "VASP 6.6.1, with our DFT code and pydefect 0.10.1 for a charged supercell's images", "known_error": "In our tests on 16 lines of oxides with a gap, 11 shifts were 0.4 to 1.5 eV above the measured ones, by 1.1 on average, and the others, which were Ti's and those of the narrow-gap Bi₂O₂Se, were up to 0.8 below them."}, "notes": ["The hole leaves the supercell charged. The screening part includes a correction of +0.25 eV for its periodic images, with the electrons' permittivity of 5.4 to 5.6 that our DFT code gives in r²SCAN.", "Counted from the valence band's top, as the known error's measurements of such crystals are too, a shift tells as much of that top as of the atom's charge. Counted from the Fermi level, as most spectra are, the line would lie higher by up to that top's real distance from the conduction band. The top is r²SCAN's, whose error differs between kinds of state, so a small shift between two crystals with unlike tops may be the functional's.", "The sites of O are numbered as the structure lists them, and a value without a site is the mean over its atoms.", "A positive shift is a higher binding energy than the reference's. The initial-state part is from the level's depth in the ground state, and the screening part is positive where the hole is screened less well than in the reference. Satellites, vibrations and surfaces are left out.", "The level's depth is from the crystal's own cell, and the screening part from two runs of the supercell with the same settings, with the hole and without. There the hole's atom is a species of its own, and the others may have softer PAW files.", "The reference was calculated at its measured structure.", "The remaining notes are on the crystal's structure and ground state.", "With spin–orbit coupling a gap in r²SCAN is usually too narrow, so it needn't be nearer the real one than the gap without."], "caution": "The crystal's structure or ground state is in some doubt; see the notes after the results.", "values": {"binding_energy_from_the_valence_band_top_eV": 527.97, "binding_energy_shift_eV": -2.03, "initial_state_part_eV": -3.35, "screening_part_eV": 1.32, "binding_energy_from_the_valence_band_top_by_site_eV": {"O1": 528.39, "O2": 528.13, "O3": 527.89, "O4": 527.91, "O5": 527.87}, "binding_energy_shift_by_site_eV": {"O1": -1.61, "O2": -1.87, "O3": -2.11, "O4": -2.09, "O5": -2.13}, "initial_state_part_by_site_eV": {"O1": -3.1, "O2": -3.43, "O3": -3.42, "O4": -3.3, "O5": -3.43}, "screening_part_by_site_eV": {"O1": 1.49, "O2": 1.56, "O3": 1.31, "O4": 1.21, "O5": 1.3}, "counted_from": "the valence band's top", "reference_counted_from": "the Fermi level"}, "structure": {"cell": {"a": 6.226, "c": 20.055}, "sites": [["Bi", "2a", 0, 0, 0], ["Ta", "2c", "1/3", "2/3", 0], ["Ta", "12l", 0.0266, 0.3341, 0.1564], ["O", "4g", 0, 0, 0.134], ["O", "4h", "1/3", "2/3", 0.1669], ["O", "6k", 0.0437, 0.2922, 0.25], ["O", "12l", 0.0991, 0.3832, 0.0571], ["O", "12l", 0.4209, 0.0875, 0.6537]], "relaxed_in": "r²SCAN", "starting_structure": "a measured one from the Crystallography Open Database"}, "ground_state": {"method": "r²SCAN", "program": "our DFT code", "energy_above_hull_meV_per_atom": 0, "magnetic_order": "none"}, "notes_on_the_results": {"notes": ["The remaining notes are on the crystal's structure and ground state.", "The ground state's band edges weren't searched for again with spin–orbit coupling, so its gap with that may be too wide.", "Without spin–orbit coupling, a wide gap in r²SCAN of an oxide of Bi is typically within about 10% of the measured edge of absorption."]}, "run_times": {"this_property": ["Our DFT code, r²SCAN DFPT permittivity and Born charges with their ground state (54 atoms, 32 k-points, further k-points of its own for the field's response): 48 s on 16 vCPUs (AMD EPYC).", "pydefect, image-charge correction: 2 s on 4 vCPUs (AMD EPYC).", "Its runs, timed or not, include those on its reference."]}}